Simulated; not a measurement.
{"formula": "Mg2Mo3O8", "space_group": "P6_3mc", "property": "thermal expansion", "method": {"name": "the quasi-harmonic approximation to first order (Grüneisen's relation), by finite displacements in r²SCAN+U", "program": "The DFT code for the forces and stresses, with our own scripts for the phonons and their sums", "known_error": "In our test of r²SCAN on 31 insulators without moments, mostly simple and all bonded in three dimensions, the mean coefficient near 300 K was typically 9% from the measured one, and nine in ten were within 20%, while the seven whose axes were compared, all uniaxial, were typically 1 × 10⁻⁶/K off along an axis and 4 at worst, which a crystal that expands more may exceed."}, "notes": ["The phonons are frozen waves at 2 special wavevectors, in supercells of up to 52 atoms, with the crystal pulled and pushed by up to 0.8%.", "The modes and the stiffness are kept as at 0 K, so above 300 K a real crystal's coefficient usually rises further than these do.", "The full quasi-harmonic approximation, which lets the crystal soften as it swells and here, as a simplification, takes each frequency as a straight line in the strain, tends to overshoot in insulators.", "The listed modes are at the volume of 0 K, and their Grüneisen parameters are for pressure from all sides. A single mode's is less sure than a group's, above all at a low frequency.", "Left out are defects, melting and other changes of phase, and any anharmonicity beyond the modes' shift with strain.", "A mean coefficient is over the directions, and at one temperature unless a range is named. The bulk moduli are Reuss's bound. Those at 0 and 300 K are the static lattice's at those temperatures' volumes, so they have only the softening that comes from swelling. The modes are grouped by frequency, and their Grüneisen parameters are weighted by heat capacity. Those, the thermal pressures and any compliances are at the volume of 0 K with zero-point motion, and the mean coefficient is the thermal pressure over three times the modulus there.", "The remaining notes are on the crystal's structure and ground state.", "A U works against bonds between atoms of Mo or W, and favours moments in their place. There are such bonds in this crystal, whose energy above the hull may therefore be much too high, unless the competing phases have them too.", "In our tests on oxides, the gap in r²SCAN with a U missed measured ones by 0.5 eV on average, and was about as often too wide as too narrow."], "values": {"mean_linear_expansion_at_300_K_1e-6_per_K": 5.8, "expansion_by_axis_at_300_K_1e-6_per_K": {"a": 5.3, "b": 5.3, "c": 6.7}, "thermal_pressure_by_axis_at_300_K_MPa_per_K": {"a": 3.2, "b": 3.2, "c": 2.6}, "compliances_at_0_K_per_TPa": {"S11 + S12": 2.51, "S13": -1.05, "S33": 5.08}, "mean_linear_expansion_by_temperature_1e-6_per_K": {"100 K": 1.3, "200 K": 4.1, "300 K": 5.8, "400 K": 6.7, "500 K": 7.1, "700 K": 7.6, "1000 K": 7.9, "1300 K": 8.0}, "mean_linear_expansion_from_300_to_1000_K_1e-6_per_K": 7.3, "fully_quasi_harmonic_expansion_at_300_K_1e-6_per_K": 5.9, "mean_gruneisen_parameter_at_300_K": 1.09, "mean_frequency_by_third_of_the_modes_cm-1": {"lowest": 220, "middle": 402, "highest": 617}, "gruneisen_parameter_by_third_of_the_modes": {"lowest": 0.8, "middle": 1.4, "highest": 1.2}, "part_of_mean_expansion_by_third_of_the_modes_1e-6_per_K": {"lowest": 1.8, "middle": 2.5, "highest": 1.5}, "thermal_pressure_at_300_K_MPa_per_K": 2.9, "zero_point_swelling_percent_of_volume": 0.75, "volume_at_300_K_Å3_per_atom": 11.08, "density_at_300_K_g_per_cm3": 5.36, "static_bulk_modulus_GPa": 174, "bulk_modulus_at_0_K_GPa": 169, "bulk_modulus_at_300_K_GPa": 168, "heat_capacity_at_constant_pressure_at_300_K_J_per_K_mol_atoms": 18.0, "specific_heat_at_300_K_J_per_g_K": 0.504, "calculated_wavevectors": [{"at": "A", "percent_of_zone": 25.0, "modes_as_cm-1_and_gruneisen_parameter": [[53, 1.2], [53, 1.2], [53, 1.2], [53, 1.2], [104, 1.8], [104, 1.8], [150, 0.5], [150, 0.5], [202, 0.73], [202, 0.73], [202, 0.73], [202, 0.73], [230, 1.01], [230, 1.01], [230, 1.01], [230, 1.01], [272, 0.69], [272, 0.69], [272, 0.69], [272, 0.69], [305, 1.0], [305, 1.0], [305, 1.0], [305, 1.0], [307, 1.27], [307, 1.27], [353, 1.86], [353, 1.86], [353, 1.86], [353, 1.86], [374, 0.64], [374, 0.64], [376, 1.4], [376, 1.4], [389, 1.27], [389, 1.27], [394, 1.32], [394, 1.32], [394, 1.32], [394, 1.32], [394, 1.74], [394, 1.74], [439, 1.31], [439, 1.31], [439, 1.31], [439, 1.31], [458, 1.08], [458, 1.08], [458, 1.08], [458, 1.08], [466, 0.98], [466, 0.98], [483, 1.05], [483, 1.05], [483, 1.05], [483, 1.05], [514, 0.87], [514, 0.87], [514, 0.87], [514, 0.87], [526, 1.22], [526, 1.22], [580, 1.68], [580, 1.68], [580, 1.68], [580, 1.68], [588, 1.87], [588, 1.87], [659, 1.27], [659, 1.27], [749, 1.01], [749, 1.01], [749, 1.01], [749, 1.01], [751, 0.63], [751, 0.63], [848, 0.88], [848, 0.88]]}, {"at": "L", "percent_of_zone": 75.0, "modes_as_cm-1_and_gruneisen_parameter": [[116, 0.5], [116, 0.5], [125, 0.2], [125, 0.2], [149, 0.6], [149, 0.6], [168, 0.3], [168, 0.3], [191, 0.61], [191, 0.61], [201, 1.03], [201, 1.03], [225, 0.81], [225, 0.81], [269, 1.1], [269, 1.1], [271, 1.32], [271, 1.32], [281, 0.86], [281, 0.86], [299, 0.81], [299, 0.81], [303, 1.14], [303, 1.14], [314, 0.95], [314, 0.95], [336, 1.13], [336, 1.13], [352, 2.11], [352, 2.11], [358, 1.44], [358, 1.44], [372, 1.41], [372, 1.41], [374, 1.78], [374, 1.78], [399, 1.38], [399, 1.38], [408, 1.2], [408, 1.2], [412, 1.28], [412, 1.28], [418, 0.94], [418, 0.94], [421, 1.37], [421, 1.37], [438, 1.1], [438, 1.1], [454, 1.26], [454, 1.26], [457, 1.21], [457, 1.21], [482, 1.05], [482, 1.05], [491, 0.99], [491, 0.99], [508, 0.9], [508, 0.9], [509, 0.76], [509, 0.76], [568, 1.66], [568, 1.66], [569, 1.76], [569, 1.76], [587, 1.79], [587, 1.79], [620, 1.27], [620, 1.27], [635, 1.46], [635, 1.46], [731, 0.52], [731, 0.52], [741, 1.02], [741, 1.02], [784, 0.93], [784, 0.93], [797, 0.92], [797, 0.92]]}]}, "measured": ["Measured: volume 10.93 Å³/atom (293 K, diffraction)."], "structure": {"cell": {"a": 5.764, "c": 9.91}, "sites": [["Mg", "2b", "1/3", "2/3", 0], ["Mg", "2b", "1/3", "2/3", 0.4347], ["Mo", "6c", 0.1456, 0.8544, 0.6964], ["O", "2a", 0, 0, 0.0532], ["O", "2b", "1/3", "2/3", 0.8021], ["O", "6c", 0.1677, 0.8323, 0.3128], ["O", "6c", 0.4873, 0.5127, 0.5801]], "relaxed_in": "r²SCAN+U (U = 2.7 eV on Mo)", "starting_structure": "a measured one from the Crystallography Open Database"}, "ground_state": {"method": "r²SCAN+U", "program": "dft", "energy_above_hull_meV_per_atom": 68, "magnetic_order": "none"}, "notes_on_the_results": {"notes": ["As a check, a set that samples the zone more coarsely (one special wavevector, in a supercell of 52 atoms) gives a mean coefficient of 5.7 × 10⁻⁶/K and a mean Grüneisen parameter of 1.07, both at 300 K. Along an axis the two sets' coefficients differ by up to 0.5 × 10⁻⁶/K. Both sets were chosen by the learned potentials PET-OMAD and PET-MAD, which give 6.4 and 7.6 × 10⁻⁶/K for the mean coefficient at 300 K, on structures that the potentials relaxed and DFT didn't.", "In the coarser set of wavevectors, the Grüneisen parameters of the groups of modes differ by up to 0.05, and their mean frequencies by up to 2%.", "No mode at these wavevectors has a negative Grüneisen parameter.", "In DFT the crystal has no imaginary mode at the wavevectors that were calculated for these numbers, near the volume that zero-point motion gives it. It is stable throughout the zone in the learned potentials PET-OMAD, PET-MAD and PET-OMat, on structures that the potentials relaxed and DFT didn't.", "A separate calculation of its harmonic spectrum, by frozen waves, found no imaginary mode at its own wavevectors."]}, "run_times": {"this_property": ["The learned potential PET-OMAD, relaxation, and quasi-harmonic phonons in supercells (26-atom unit cell): 4.5 min on 4 vCPUs (Intel Xeon).", "The learned potential PET-MAD, relaxation, and quasi-harmonic phonons in supercells (26-atom unit cell): 4.8 min on 4 vCPUs (Intel Xeon).", "The learned potential PET-OMat, relaxation, and quasi-harmonic phonons in supercells (26-atom unit cell): 4.3 min on 4 vCPUs (Intel Xeon).", "r²SCAN+U single point (26 atoms, 144 k-points): 33 s on 4 vCPUs (AMD EPYC).", "r²SCAN+U single point, 27 runs (26 atoms, 144 k-points): 40 to 51 s each on 4 vCPUs (Intel Xeon), summing to 21 min.", "r²SCAN+U single point, 224 runs (52 atoms, 48 k-points): 20 s to 2.0 min each on 16 vCPUs, summing to 3.0 h.", "Together these used 50 vCPU-hours."]}}